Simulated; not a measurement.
{"formula": "CaLaNiO4", "space_group": "I4mm", "property": "Bader charges", "method": {"name": "r²SCAN+U (U = 2.4 eV on Ni), with Bader's analysis of the density", "program": "our DFT code", "known_error": "In our tests on over 100 crystals, our DFT code's and VASP's mean charges of an element differed by 0.01 e in the median, and by about 0.3 e at most, in perchlorates, where our DFT code's match a calculation with all the electrons."}, "notes": ["Sites are numbered by element in the order of the structure's list, and are given only where an element's atoms differ by 0.05 e or more.", "A Bader charge is not an oxidation state: in a salt it's usually smaller, and in an alloy it also counts how the atoms share the space.", "Our own script averages the atoms' charges, and gives any maximum of the density on a bond between two like atoms of a non-metal or metalloid to those atoms.", "Electrons between the atoms, as in an electride, count as an atom's unless the density has a maximum there.", "The remaining notes are on the crystal's structure and ground state.", "r²SCAN+U can choose the wrong magnetic order, or give one to a crystal that really has none."], "caution": "The crystal's structure or ground state is in some doubt; see the notes after the results.", "structure": {"cell": {"a": 3.784, "c": 12.099}, "sites": [["Ca", "2a", 0, 0, 0], ["La", "2a", 0, 0, 0.2792], ["Ni", "2a", 0, 0, 0.6318], ["O", "2a", 0, 0, 0.469], ["O", "2a", 0, 0, 0.8058], ["O", "4b", 0, 0.5, 0.1365]], "relaxed_in": "r²SCAN+U (U = 2.4 eV on Ni)", "starting_structure": "a calculated one from the Alexandria database"}, "values": {"mean_charges_e": {"Ca": 1.6, "La": 2.1, "Ni": 1.43, "O": -1.28}, "charges_of_unlike_sites_e": {"O1": -1.32, "O2": -1.35, "O3": -1.23}, "mean_basin_volumes_Å3": {"Ca": 11.8, "La": 17.5, "Ni": 7.1, "O": 12.6}}, "ground_state": {"method": "r²SCAN+U", "program": "our DFT code", "energy_above_hull_meV_per_atom": 38, "magnetic_order": "ferromagnetic", "kind_of_order_is_decided_in_this_method": false}, "notes_on_the_results": {"notes": ["The remaining notes are on the crystal's structure and ground state.", "The magnetic order is undecided, since the lowest states are too close to rank with confidence.", "The Ni ions lie on a symmetry axis and, by a rough count from the net moment, may have their d level partly filled, and no run started from a Jahn–Teller distortion that alternates from ion to ion. So r²SCAN+U could have missed a gap that needs such a distortion, or an order of the orbitals or charges.", "The crystal comes out as a metal with its U, which suits insulators: a U favours moments, and an order of charges or orbitals that would open a gap can be missed."]}, "run_times": {"this_property": ["Our DFT code, r²SCAN+U single point with Bader charges (7 atoms, 972 k-points, spin-polarised): 59 s on 4 vCPUs (AMD EPYC)."]}}